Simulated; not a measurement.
{"material": "amorphous Hf₀.₈Zr₀.₂O₁.₇₁N₀.₁₉ on GaN", "family": "amorphous insulators on GaN and silicon carbide", "design": {"channel": "GaN", "host": "Hf", "guest": "Zr", "share": 0.2, "nitrogen": 0.1}, "what": "band alignment of amorphous Hf₀.₈Zr₀.₂O₁.₇₁N₀.₁₉ on GaN(0001)", "method": "The line-up is the mean of 10 stacks in r²SCAN, and the insulator's edges are the median of 6 vibrating cells in dielectric-dependent PBE0. All were quenched with the learned potential PET-MAD. The channel's edges are HSE06's, with spin–orbit coupling. The code is our DFT code, but for the channel's lattice and spin–orbit shift and the permittivity, which are VASP's. The interfaces are abrupt, with no interlayer. A stack has a gap if r²SCAN gives it over 0.3 eV at its one k-point. The others are averaged in, and the barriers are unsound if they are the majority. The optical permittivity is from r²SCAN in VASP.", "check_against_measurements": {"summary": "Barriers for holes were compared with 18 photoemission values from three groups, mostly of simple oxides on GaN. A change of insulator within one group's values was 0.63 eV off, against 1.03 eV for predicting no change, but among the metal oxides alone it was hardly better than predicting no change. Barriers for electrons failed the same check (1.6 eV off, no better than no change), and oxynitrides, the interface's own dipole and the other properties are unchecked.", "properties": {"barrier for holes": {"bar": "missed, with an error in a change of 0.63 eV, where 0.5 was allowed and predicting no change gives 1.03", "least_change_taken_as_resolved": "0.65 eV"}}, "failed": {"barrier for electrons": "an error in a change of 1.63 eV, against a bar of 0.50 and 1.60 for predicting no change"}}, "known_limit": "Against 12 measured cases on GaN and SiC, ten of this method's conduction edges were within about 0.8 eV, as often high as low. MgO's was about 3 eV too low, and that of an oxide of Al and Ti 1.5 eV too high. So a change in the barrier for electrons between insulators was no better than predicting none.", "caveats": ["By our own rule, a cell is partly crystallised if its cations' strongest Bragg peak is over half a perfect crystal's. Glassy ones have 0.15 to 0.4 of it, and some lie between.", "The hybrid's gaps of these glasses can miss those of real films by about 2 eV either way. Silica's is 9.9 eV against a measured 8.9 (Afanas'ev and Stesmans, 2000), and MgO's barriers on GaN are 2.3 eV for holes and 0.1 for electrons, against a measured 1.2 and 2.8 (Supardan and colleagues, 2019)."], "against_photoemission": "This very pair wasn't compared. In the check's HfO₂ on GaN, the barrier for holes is 0.31 eV above the median of 2 series of measurements (whose values span 1.3 eV). Nitrogen moves the valence edge, and this design may miss by another amount.", "percent_of_stacks_with_a_gap": 100.0, "channel_gap_ev": 3.154, "values": {"electron_barrier_ev": 1.497, "hole_barrier_ev": 0.634, "insulator_gap_ev": 5.285, "density_g_cm3": 8.223, "optical_permittivity": 4.408}, "standard_errors_of_sampling": {"electron_barrier_ev": 0.104, "hole_barrier_ev": 0.092, "insulator_gap_ev": 0.078, "density_g_cm3": 0.092, "optical_permittivity": 0.058}, "partly_crystallised_but_counted_with_the_rest": {"stacks": "1 of 10", "cells_of_the_glass": "0 of 6"}, "definitions": "The barrier for holes is the channel's valence edge less the insulator's, and that for electrons is the insulator's conduction edge less the channel's. By our own rule, the glass's valence edge passes over one filled level for every 20 anions, which in oxides usually puts it 0.2 to 0.7 eV under the highest, and with nitrogen can put it further. Its conduction edge passes over up to as many empty levels that are spread over fewer than ten atoms.", "run_times": ["r²SCAN and HSE06 on the channel's crystal in our DFT code (4 atoms): 11 s on 16 vCPUs (Intel Xeon).", "melt, quench and vibrations of the glass with PET-MAD, 6 runs (102 atoms): 1,364 to 1,924 s each on 4 vCPUs (AMD EPYC, Intel Xeon).", "r²SCAN relaxation of the glass in our DFT code, 6 runs (102 atoms): 224 to 670 s each on 16 vCPUs (Intel Xeon).", "levels of the glass in our DFT code, once with HSE06 and twice with dielectric-dependent PBE0, 6 runs (102 atoms): 634 to 1,462 s each on 16 vCPUs (Intel Xeon).", "melt and quench of the insulator on the channel with PET-MAD, 10 runs (281 atoms): 1,383 to 2,336 s each on 16 vCPUs (AMD EPYC, Intel Xeon).", "r²SCAN relaxation of the stack in our DFT code, 10 runs (371 atoms): 406 to 1,222 s each on 16 vCPUs (Intel Xeon)."]}